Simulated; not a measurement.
{"formula": "C28H28N2NiO2S4", "space_group": "P-1", "property": "band gap", "method": {"name": "HSE06, without phonons or spin–orbit coupling", "program": "dft", "known_error": "In our tests on 44 magnetic insulators of 3d metals, HSE06 missed the measured gap, mostly an edge of absorption, by 0.7 eV on average, and was usually too wide."}, "notes": ["The least direct gap is taken within one spin.", "Excitations within a partly filled d shell can absorb light far below this gap.", "Coordinates of k are in the reciprocal axes of the conventional cell.", "The remaining notes are on the crystal's structure and ground state.", "r²SCAN+rVV10 can choose the wrong magnetic order, or give one to a crystal that really has none."], "caution": "The crystal's structure or ground state is in some doubt; see the notes after the results.", "values": {"band_gap_eV": 3.06, "gap_type": "indirect", "valence_top_at": "zone-boundary point k = (0, 0, 0.5)", "conduction_bottom_at": "zone-boundary point k = (0.5, 0.5, 0)", "least_direct_gap_eV": 3.12, "least_direct_gap_at": "zone-boundary point k = (0.5, 0.5, 0)"}, "structure": {"cell": {"a": 6.436, "b": 9.487, "c": 11.658, "alpha": 71.29, "beta": 87.17, "gamma": 79.88}, "sites": [["N", "2i", 0.0206, 0.7727, 0.0934], ["H", "2i", 0.0545, 0.3446, 0.2538], ["H", "2i", 0.0311, 0.2321, 0.5972], ["H", "2i", 0.1422, 0.1219, 0.4335], ["H", "2i", 0.2325, 0.606, 0.9466], ["H", "2i", 0.2574, 0.2334, 0.984], ["H", "2i", 0.298, 0.7591, 0.1802], ["H", "2i", 0.278, 0.3542, 0.6747], ["H", "2i", 0.3272, 0.4824, 0.2916], ["H", "2i", 0.2534, 0.7438, 0.5764], ["H", "2i", 0.3578, 0.5976, 0.8112], ["H", "2i", 0.4212, 0.4456, 0.9467], ["H", "2i", 0.362, 0.6363, 0.4124], ["H", "2i", 0.4235, 0.1976, 0.2294], ["H", "2i", 0.4603, 0.0123, 0.3315], ["Ni", "1a", 0, 0, 0], ["C", "2i", 0.0445, 0.4651, 0.2093], ["C", "2i", 0.1233, 0.4553, 0.8692], ["C", "2i", 0.1284, 0.3011, 0.9236], ["C", "2i", 0.181, 0.695, 0.1689], ["C", "2i", 0.1969, 0.5414, 0.2296], ["C", "2i", 0.1867, 0.2399, 0.5579], ["C", "2i", 0.1921, 0.9278, 0.8019], ["C", "2i", 0.2488, 0.1779, 0.4661], ["C", "2i", 0.2934, 0.5297, 0.895], ["C", "2i", 0.3262, 0.3071, 0.6023], ["C", "2i", 0.4106, 0.7482, 0.5392], ["C", "2i", 0.4499, 0.1848, 0.416], ["C", "2i", 0.4723, 0.6882, 0.446], ["C", "2i", 0.495, 0.8766, 0.6869], ["O", "2i", 0.2713, 0.8891, 0.7066], ["S", "2i", 0.0736, 0.0473, 0.1866], ["S", "2i", 0.343, 0.9502, 0.9074]], "relaxed_in": "r²SCAN+rVV10", "starting_structure": "a measured one from the Crystallography Open Database"}, "ground_state": {"method": "r²SCAN+rVV10", "program": "dft", "energy_above_hull_meV_per_atom": 183, "band_gap_eV": 1.98, "magnetic_order": "ferromagnetic", "kind_of_order_is_decided_in_this_method": false}, "notes_on_the_results": {"notes": ["Both edges belong to the majority spin.", "The remaining notes are on the crystal's structure and ground state.", "Its volume ends 7% smaller than in the measured structure from which it began. The calculation leaves out thermal and zero-point expansion.", "The magnetic order is undecided, since the lowest states are too close to rank with confidence."]}, "run_times": {"this_property": ["HSE06 single point with band energies (65 atoms, 12 k-points, bands at 4 k-points, spin-polarised): 1.9 min on 32 vCPUs (Intel Xeon)."]}}